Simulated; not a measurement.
{"formula": "AgAuGa2S4", "space_group": "I-4", "property": "spin–orbit splittings at the band edges", "method": {"name": "r²SCAN with spin–orbit coupling", "program": "dft", "known_error": "In our tests on 11 semiconductors with no atom heavier than tellurium, r²SCAN's split-off energies were typically 5% under the measured ones (in Carrier and Wei, arXiv:cond-mat/0403409), while its gaps are usually too narrow, and its spin splittings have had only one test against measurement (Sakano et al., arXiv:1205.3005)."}, "notes": ["The bands, and so the gap, were made self-consistent with spin–orbit coupling, with no atom moved.", "Coordinates of k are in the reciprocal axes of the conventional cell.", "The remaining notes are on the crystal's structure and ground state.", "r²SCAN puts Cu's and Ag's filled d levels too high, so such a compound's gap is typically 0.6 to 1.1 eV too narrow, and can close."], "caution": "Some of these results are doubtful; see the notes after them.", "values": {"r²SCAN_gap_without_the_coupling_eV": 0.93, "r²SCAN_gap_with_the_coupling_eV": 0.86, "valence_top_at": "near k = (0.04, 0, 0)", "conduction_bottom_at": "Γ", "valence_spin_splitting_meV": 25, "valence_spin_splitting_coefficient_α_eV_Å": 0.28, "conduction_spin_splitting_meV": 0, "conduction_spin_splitting_coefficient_α_eV_Å": 0.21}, "structure": {"cell": {"a": 5.699, "c": 10.501}, "sites": [["Ag", "2a", 0, 0, 0], ["Au", "2c", 0, 0.5, 0.25], ["Ga", "2b", 0, 0, 0.5], ["Ga", "2d", 0, 0.5, 0.75], ["S", "8g", 0.2142, 0.2479, 0.6261]], "relaxed_in": "r²SCAN", "starting_structure": "a calculated one from the Open Quantum Materials Database"}, "ground_state": {"method": "r²SCAN", "program": "dft", "energy_above_hull_meV_per_atom": 53, "magnetic_order": "none"}, "notes_on_the_results": {"notes": ["r²SCAN's gap with the coupling, 0.86 eV, is well under HSE06's with spin–orbit coupling, 1.53, which can make the spin splittings many times too large.", "Without the coupling, the valence edge at Γ has three levels within 292 meV. With it, the second pair of levels there lies 284 meV lower than the first, and the third 375 meV lower. The closest fit to one threefold level has a split-off energy of 172 meV, with the reverse of the coupling's sign in p orbitals. That doesn't count as a value, since unrelated levels can fit an energy so far under their spread by chance.", "Without the coupling, the conduction edge isn't a threefold level that lies clear of the other bands, so it gets no split-off energy.", "Spins at the valence edge: the band's two branches lie 25 meV apart. The edge lies 0.046 Å⁻¹ from Γ, where time reversal makes them meet, and 4.3 meV higher than the band there. Near Γ they part by 2αk, with a linear coefficient α of 0.28 eV Å across [0 0 1] and next to nothing along it. The spins turn the opposite way to k as k goes round the point, in Dresselhaus's pattern. Their component along any one axis makes up at most 50% of their squared length, with each direction of k weighted by its splitting squared. Rashba's pattern makes up 0% of the spins' squared length, with the same weights.", "Spins at the conduction edge: the band's two branches lie within 1 meV of each other. Near Γ they part by 2αk, with a linear coefficient α of 0.21 eV Å across [0 0 1] and next to nothing along it. The spins turn the opposite way to k as k goes round the point, in Dresselhaus's pattern. Their component along any one axis makes up at most 50% of their squared length, with each direction of k weighted by its splitting squared. Rashba's pattern makes up 0% of the spins' squared length, with the same weights."]}, "run_times": {"this_property": ["r²SCAN+SOC single point with band energies (8 atoms, 5×5×5 k-mesh, with a search for the band edges over many further k-points): 27 s on 16 vCPUs (AMD EPYC)."]}}